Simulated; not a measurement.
{"formula": "Bi4O4Se3", "space_group": "Amm2", "property": "band gap under pressure", "method": {"name": "r²SCAN, from cells of slightly less and more volume with the shape and atoms relaxed, at 0 K", "program": "dft", "known_error": "In our tests of r²SCAN on nine mostly stiff crystals without moments, the gap's dE/d ln V was on average 1.0 eV from the measured one and its dE/dP 7 meV per GPa, though a soft crystal's error per GPa can be many times that."}, "notes": ["The remaining notes are on the crystal's structure and ground state.", "The ground state's two gaps alone don't show whether spin–orbit coupling has inverted the bands.", "Without spin–orbit coupling, the gap in r²SCAN of a compound of Pb, Bi or Po can be far wider than the real one, as it is in PbTe and Bi₂Te₃.", "With spin–orbit coupling a gap in r²SCAN is usually too narrow, unless the bands are inverted, so it needn't be nearer the real one than the gap without."], "caution": "Some of these results are doubtful; see the notes after them.", "structure": {"cell": {"a": 8.379, "b": 3.923, "c": 13.282}, "sites": [["Bi", "2a", 0, 0, 0], ["Bi", "2b", 0.5, 0, 0.0165], ["Bi", "4c", 0.2324, 0, 0.6879], ["O", "2a", 0, 0, 0.5824], ["O", "2b", 0.5, 0, 0.612], ["O", "4c", 0.2402, 0, 0.0848], ["Se", "2a", 0, 0, 0.2969], ["Se", "4c", 0.3542, 0, 0.3516]], "relaxed_in": "r²SCAN", "starting_structure": "a calculated one, made by putting other elements into a structure from the Materials Project or the Crystallography Open Database and relaxing it with the learned potential PET-OMat"}, "values": {"gap_slope_with_pressure_meV_per_GPa": 34.5, "gap_slope_with_log_volume_eV": -2.6, "least_direct_gap_slope_with_log_volume_eV": -2.9, "hydrostatic_bulk_modulus_GPa": 75.4}, "ground_state": {"method": "r²SCAN", "program": "dft", "energy_above_hull_meV_per_atom": 49, "band_gap_eV": 0.91, "band_gap_with_spin_orbit_eV": 0.38, "magnetic_order": "none"}, "notes_on_the_results": {"notes": ["With 2% less and more volume (steps of 0.02 in ln V), and the shape and atoms relaxed, the pressure changes by +1.62 and −1.40 GPa, which is a bulk modulus of 75.4 GPa. Each 1% of volume changes a by 0.28%, b by 0.17% and c by 0.55%.", "The r²SCAN gap changes by +55 meV when squeezed and by −49 meV when stretched, so dE/d ln V is −2.60 eV and dE/dP is 34.5 meV per GPa.", "The least direct gap changes by +62 meV when squeezed and by −54 meV when stretched, so its dE/d ln V is −2.90 eV and its dE/dP is 38.5 meV per GPa.", "Its elastic constants didn't settle whether the structure is mechanically stable, and these results are for it with its symmetry kept.", "Spin–orbit coupling more than halves the gap in r²SCAN, so these values, which leave it out, may be far off."]}, "run_times": {"this_property": ["r²SCAN relaxation in a fixed cell, 6 runs (11 atoms, 240 k-points): from 20 s (3 steps) to 39 s (6 steps) on 16 vCPUs (AMD EPYC), summing to 2.7 min.", "r²SCAN single point with band energies, 3 runs (11 atoms, 120 k-points, bands at 29 k-points): 14 to 15 s each on 4 vCPUs (AMD EPYC), summing to 44 s.", "Together these used 46 vCPU-minutes."]}}